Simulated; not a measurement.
{"formula": "BaLaZn2", "space_group": "P4/mmm", "property": "optical response and colour of a metal", "method": {"name": "r²SCAN", "program": "dft", "known_error": "In our tests on 21 metals, its reflectance near 633 nm missed the measured one by 4 percentage points in the median, but by 19 to 28 in copper, TiN and AuAl₂, and in an earlier test by 38 in VN."}, "notes": ["The spectrum is that of independent particles, without local fields or spin–orbit coupling. The free electrons' damping isn't calculated, but taken as 0.1 eV. The transitions between bands are smeared by 0.1 eV, and their lifetimes, which would smooth peaks and dips, are left out.", "A reflectance is a flat surface's at normal incidence, and the colour is that of its mirror reflection in daylight. They and ε are means over polarisations. The film is free-standing and has that mean ε, and the sunlight is AM1.5G. The sphere is far smaller than the wavelength, and a value for a range is a mean over photon energy.", "These are the figures of the magnetic order that is given, and can change much with that order. The plasma energy and colour can be far off if the moments are false. r²SCAN misplaces the f levels of La, so the transitions from or to them are unreliable.", "The lowest plasmon is taken as the first energy at which ε₁ rises through zero with an ε₂ under 2, or under 5 if that zero is sharp. The strongest peak of energy loss can lie far higher. Over 8 eV ε₁ often grazes zero, so the plasmon can be many eV wide, and another zero could have counted. Its energy hasn't been tested against measurement."], "caution": "The crystal's structure or ground state is in some doubt; see the notes after the results.", "values": {"unscreened_plasma_energy_of_free_electrons_eV": 4.07, "least_unscreened_plasma_energy_over_polarisations_eV": 3.28, "polarisation_of_plasmon_and_onset": "across c", "lowest_plasmon_eV": 9.4, "interband_onset_eV": null, "reflectance_percent": {"450 nm": 62, "550 nm": 62, "633 nm": 58, "650 nm": 58}, "permittivity_at_633_nm": {"ε1": -5.2, "ε2": 18}, "interband_ε2": {"0.5 eV": 44, "0.75 eV": 38, "1 eV": 27, "1.25 eV": 20, "1.5 eV": 19, "2 eV": 18, "3 eV": 5.2, "5 eV": 4.2}, "plasmonic_quality_−ε1/ε2_at_633_nm": 0.29, "colour_CIELAB": {"L*": 83, "a*": -4, "b*": 0, "C*": 4}, "sunlight_absorbed_by_an_opaque_piece_percent": 38, "daylight_through_a_10_nm_film_percent": 27, "width_of_hyperbolic_range_eV": 0.0, "absorption_of_a_small_sphere_in_water_um2_per_um3": {"400 to 700 nm": 27, "700 to 1350 nm": 6.7}, "mean_interband_ε2_from_800_to_2500_nm": 29}, "structure": {"cell": {"a": 3.914, "c": 7.803}, "sites": [["Ba", "1a", 0, 0, 0], ["La", "1b", 0, 0, 0.5], ["Zn", "2h", 0.5, 0.5, 0.2936]], "relaxed_in": "r²SCAN", "starting_structure": "a calculated one from the Alexandria database"}, "ground_state": {"method": "r²SCAN", "program": "dft", "energy_above_hull_meV_per_atom": 50, "magnetic_order": "ferromagnetic", "kind_of_order_is_decided_in_this_method": false}, "notes_on_the_results": {"notes": ["The free electrons' plasma energy is 4.07 eV (4.4 across c and 3.3 along c). The plasmon is given for light polarised across c, where the crystal conducts best. That polarisation's ε₁ first rises through zero at 3.80 eV, but with an ε₂ of 5.5 that is too damped to count as a plasmon. The lowest zero that is sharp, or has little loss, is the plasmon at 9.40 eV.", "Up to 8 eV, the mean ε₂ of the transitions between bands has a local peak of 7.4 at 4.2 eV. For light polarised across c, the ε₂ of the transitions between bands is already over 1 at 0.3 eV, the lowest energy that is looked at, so no onset is given. A clear window, in which it stays under 1 just above the plasmon, is looked for only where the plasmon lies under 5 eV.", "At 633 nm, depending on the polarisation, it reflects 61% across c and 54% along c, a contrast of 7 points.", "Between 0.5 and 5 eV, a small sphere of it in water absorbs with its most prominent peak at 3.24 eV, where its cross-section for each volume is 69 μm² per μm³ and ε is −2.0 + 4.3i for the polarisation that absorbs most. By 5 eV that cross-section has risen further, to 126. The sphere's plasmon needs ε₁ near −3.5 and a small ε₂.", "From 3.46 eV to 3.79 eV, ε₁ is negative for one polarisation and positive for another, and that is the widest of several such stretches. But to count as hyperbolic it has to be larger in size than ε₂ in both, and no such range is 0.05 eV wide. Within that stretch it comes nearest at 3.60 eV, where ε is −1.1 + 5.0i across c and 1.1 + 4.8i along c.", "The remaining notes are on the crystal's structure and ground state.", "The magnetic order is undecided, since a rougher run with opposed spins, which are slight within the atomic spheres, ended near or below parallel spins and wasn't followed up. DFT often gives a metal weak moments that the real one lacks, so this one's may not be real."]}, "run_times": {"this_property": ["r²SCAN single point with independent-particle optics (4 atoms, 1,728 k-points, 74 bands, k·p interpolation between the k-points, spin-polarised): 72 s on 4 vCPUs (AMD EPYC)."]}}